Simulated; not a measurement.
{"formula": "LaSc4Cu5", "space_group": "P4/mmm", "property": "Bader charges", "method": {"name": "r²SCAN, with Bader's analysis of the density", "program": "our DFT code", "known_error": "In our tests on over 100 crystals, our DFT code's and VASP's mean charges of an element differed by 0.01 e in the median, and by about 0.3 e at most, in perchlorates, where our DFT code's match a calculation with all the electrons."}, "notes": ["Sites are numbered by element in the order of the structure's list, and are given only where an element's atoms differ by 0.05 e or more.", "A Bader charge is not an oxidation state: in a salt it's usually smaller, and in an alloy it also counts how the atoms share the space.", "Our own script averages the atoms' charges, and gives any maximum of the density on a bond between two like atoms of a non-metal or metalloid to those atoms.", "Electrons between the atoms, as in an electride, count as an atom's unless the density has a maximum there."], "values": {"mean_charges_e": {"La": 1.0, "Sc": 1.49, "Cu": -1.4}, "charges_of_unlike_sites_e": {"Cu1": -1.48, "Cu2": -1.28, "Cu3": -1.47}, "mean_basin_volumes_Å3": {"La": 23.3, "Sc": 11.7, "Cu": 22.3}}, "structure": {"cell": {"a": 3.283, "c": 16.83}, "sites": [["La", "1a", 0, 0, 0], ["Sc", "2g", 0, 0, 0.2153], ["Sc", "2g", 0, 0, 0.4049], ["Cu", "1d", 0.5, 0.5, 0.5], ["Cu", "2h", 0.5, 0.5, 0.1294], ["Cu", "2h", 0.5, 0.5, 0.3081]], "relaxed_in": "r²SCAN", "starting_structure": "a calculated one from the Alexandria database"}, "ground_state": {"method": "r²SCAN", "program": "our DFT code", "energy_above_hull_meV_per_atom": 23, "magnetic_order": "none"}, "run_times": {"this_property": ["Our DFT code, r²SCAN single point with Bader charges (10 atoms, 484 k-points): 35 s on 4 vCPUs (AMD EPYC)."]}}